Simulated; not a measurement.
{"formula": "C12H16CaK2N12O16", "space_group": "C2/m", "property": "point defect", "of": {"defect": "H vacancy", "site": ["H", "8j", 0.1776, 0.306, 0.1687]}, "method": {"name": "r²SCAN+rVV10 supercell at one k-point, searched from several starting structures in PBEsol, corrected for its size, and set against HSE06's band edges", "program": "VASP 6.6.1, with our DFT code for the band edges and the permittivity, and pydefect 0.10.1 for the correction"}, "notes": ["The remaining notes are on the crystal's structure and ground state.", "The gap in r²SCAN+rVV10 is typically 20 to 30% too narrow, by our tests."], "caution": "Some of these results are doubtful; see the notes after them.", "structure": {"cell": {"a": 10.487, "b": 16.267, "c": 6.841, "beta": 97.97}, "sites": [["K", "4i", 0.3602, 0, 0.2213], ["Ca", "2a", 0, 0, 0], ["C", "4g", 0, 0.3208, 0], ["C", "4h", 0, 0.3141, 0.5], ["C", "8j", 0.1024, 0.1832, 0.5909], ["C", "8j", 0.1032, 0.1901, 0.0906], ["O", "4g", 0, 0.3962, 0], ["O", "4h", 0, 0.3894, 0.5], ["O", "4i", 0.1058, 0, 0.3318], ["O", "4i", 0.1923, 0, 0.8579], ["O", "8j", 0.1997, 0.1476, 0.676], ["O", "8j", 0.1999, 0.1538, 0.1748], ["N", "4g", 0, 0.1489, 0], ["N", "4h", 0, 0.1414, 0.5], ["N", "8j", 0.1009, 0.2681, 0.59], ["N", "8j", 0.1005, 0.2751, 0.0911], ["H", "8j", 0.0753, 0.0482, 0.398], ["H", "8j", 0.1787, 0.2986, 0.6681], ["H", "8j", 0.1776, 0.306, 0.1687], ["H", "8j", 0.2018, 0.0487, 0.7766]], "relaxed_in": "r²SCAN+rVV10", "starting_structure": "a measured one from the Crystallography Open Database"}, "values": {"host_band_gap_eV": 6.2, "stable_charges": [1, 0, -1], "transition_levels": [{"charges": "+1/0", "above_valence_band_eV": 1.11, "below_conduction_band_eV": 5.09}, {"charges": "0/-1", "above_valence_band_eV": 1.94, "below_conduction_band_eV": 4.26}], "formation_energy_with_fermi_level_at_valence_band_top_eV": {"+1": 1.54, "0": 2.65, "-1": 4.58}, "formation_energy_with_fermi_level_in_mid_gap_eV": 1.48, "growth_for_these_energies": {"chemical_potentials_from_elements_at_0_K_eV": {"H": -0.59}, "in_equilibrium_with": ["elemental C", "solid C₃H₃O₃N₃ from the Materials Project", "solid NH₄CH₂O₂N from the Materials Project", "solid KC₃H₂O₃N₃·H₂O", "solid K₂C₃O₃N₃H"]}, "unpaired_electrons": {"+1": 0, "0": 1, "-1": 0}, "capture_of_a_carrier": {"charge_before": 0, "captures": "electron", "zero_phonon_line_eV": 4.26, "relaxation_energy_eV": null, "mean_phonon_energy_meV": null, "huang_rhys_factor": null, "classical_barrier_to_nonradiative_capture_eV": null, "emission_peak_if_radiative_eV": null, "emission_width_at_300_K_eV": null}}, "ground_state": {"method": "r²SCAN+rVV10", "program": "our DFT code", "energy_above_hull_meV_per_atom": 6, "magnetic_order": "none"}, "notes_on_the_results": {"notes": ["Charges from +1 to −1 were calculated, in a supercell of 118 atoms whose images lie 10.5 Å apart. There, at one mean-value k-point, away from Γ, VASP relaxed about 14 defect structures with PBEsol, and then, with r²SCAN+rVV10, the best at each charge that the defect held. A relaxation stops, often at its first step in the second functional, once it is predicted to gain under 4 meV more in the first or 8 meV in the second, and that gain is counted. One that runs out of steps may have up to 50 meV left. The size correction (after Kumagai and Oba) uses a static permittivity of 4.0 to 9.0 by axis. Of three sites it is on the one that is lowest at a charge of −1, by 0.38 and 0.63 eV in PBEsol. Its other charges were started only there, and on another site its levels may differ. Of the four sites that H has, only three were calculated.", "Aligned by the mean electrostatic potential, HSE06's valence-band top lies 0.70 eV below r²SCAN+rVV10's, and its conduction-band bottom 0.47 eV above r²SCAN+rVV10's, whose gap is 5.03 eV with the supercell's settings. Unless it is said below, a deep level stays put while those edges move, so its depth changes by that edge's shift.", "At a charge of −1, its nearest N (at first 1.03 Å away) moves by under 0.05 Å on average. At a charge of 0, with one unpaired electron and 56% of the atoms' spin on one N, its nearest N (at first 1.03 Å away) moves by under 0.05 Å on average. At a charge of +1, one O atom nearby moves 1.0 Å towards the site, and then has 1 C at 1.37 Å and 1 N at 1.44 Å, while 3 other O atoms move 0.5 to 0.9 Å.", "By these energies the crystal can't form from H₂, N₂ and O₂ at 1000 K and 1 bar (−0.71 eV for H, −1.03 eV for N and −1.10 eV for O), so, of the growths that its competing phases allow, the one that needs the least of those gases is taken, whether or not it is the best. These energies put the crystal 4 meV per atom above its competing phases of other formulas, which is within the functional's error, so it is taken as level with them, which narrows the chemical potentials' range or fixes them.", "At a charge of 0 the defect can capture an electron from the conduction-band bottom, which frees 4.26 eV. The energy that the atoms then give to phonons is too sensitive to the small forces that were left on the initial structure, so it isn't given, and nor is what follows from it. Any error in HSE06's gap passes into these energies. The electron is taken from its band's edge, though by this method it first traps itself in this crystal, by 0.90 eV, which would lower the zero-phonon line by as much.", "With the Fermi level less than 1.62 eV below the conduction-band bottom its energy is below zero, so it would form until it had pushed the Fermi level back.", "Only the nearest neighbours are listed, so longer bonds may be left out. HSE06 often makes so wide a gap too narrow, by a few tenths of an eV or, in the widest, by over 2 eV, so levels may lie further from one edge or both than is given, and one just inside the true gap may be missed. The edges' error also passes into the formation energies of charged states, and of those with a shallow or localised carrier.", "At positive charges the search also started with the atom that has lost its H bonded to a neighbouring one. The sites were compared without such starts, which only the reported one had. Where that left a charge with several likely forms, r²SCAN+rVV10 relaxed each, and chose among them. A lower form that none of the starts leads to isn't ruled out."], "on_the_method": {"known_error": "This sort of defect wasn't checked systematically, but donors' levels deeper than 0.1 eV were 0.4 eV from measured ones on average, and anion vacancies' 0.6 eV; formation energies were 0.5 eV off for Schottky and Frenkel pairs, nearly all in halides, and a like calculation of neutral oxygen vacancies was 0.8 eV off."}}, "run_times": {"this_property": ["Our DFT code, r²SCAN single point, 2 runs (59 atoms): 14 s (24 k-points) and 21 s (80 k-points) on 16 vCPUs (AMD EPYC).", "Our DFT code, r²SCAN single point with band energies, 3 runs (59 atoms): from 17 s (24 k-points, bands at 32 k-points) to 23 s (36 k-points, bands at 4 k-points) on 16 vCPUs, summing to 62 s.", "Our DFT code, HSE06 single point with band energies (59 atoms, 12 k-points, bands at 3 k-points): 5.1 min on 16 vCPUs (Intel Xeon).", "Our DFT code, r²SCAN DFPT Γ-point phonons, permittivity and Born charges with their ground state (59 atoms, 24 k-points, further k-points of its own for the field's response): 4.2 min on 16 vCPUs (Intel Xeon).", "pydefect, finite-size charge corrections, 14 runs: 2 to 6 s each on 4 vCPUs (AMD EPYC), summing to 49 s.", "Its runs, timed or not, include those on the perfect crystal, and any on an element, but not those behind its hull of competing phases."]}}